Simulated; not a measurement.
{"material": "amorphous Hf₉₀Zr₁₀ oxide", "nominal_atomic_percent": {"Hf": 30.0, "O": 66.67, "Zr": 3.33}, "how_its_cells_were_made": "The learned potential PET-MAD-S 1.6 cooled 6 melts of about 100 atoms (starting temperature 4200 to 4500 K) at 92 to 290 K/ps, with its pressure corrected to DFT's, to 45% of their starting temperature, and then to 300 K in a few ps. VASP, in r²SCAN+rVV10 without spin, then relaxed each glass's atoms and volume at 0 K. Springs kept the hot anions from pairing. So fast a quench leaves more disorder than a real glass has, and the composition may really crystallise or unmix.", "cell": "Number 3 of 6. One cell's values scatter about the glass's.", "atoms_in_the_cell": {"Hf": 30, "O": 66, "Zr": 3}, "structure": {"method": "A learned potential's quench, last relaxed in r²SCAN+rVV10 by our DFT code.", "cubic_cell_side_angstrom": 10.665, "positions_angstrom": {"Hf": [[2.5, 6.31, 5.3], [2.56, 7.56, 0.95], [3.49, 10.05, 5.5], [7.09, 4.89, 4.95], [4.97, 6.88, 7.24], [7.38, 1.8, 6.6], [0.65, 5.64, 2.86], [7.73, 0.51, 0.77], [7.63, 10.12, 3.94], [7.24, 4.64, 8.48], [5.18, 10.0, 1.75], [2.19, 5.32, 8.55], [9.88, 5.85, 9.99], [5.15, 1.78, 9.21], [3.64, 3.74, 2.9], [8.12, 5.86, 2.06], [1.84, 1.7, 7.82], [2.0, 3.09, 0.21], [4.99, 5.05, 0.22], [5.04, 7.13, 3.2], [10.17, 4.36, 6.22], [9.47, 2.88, 2.92], [9.41, 2.75, 9.74], [9.67, 10.09, 8.52], [10.12, 8.59, 1.51], [10.42, 0.75, 5.13], [9.63, 7.79, 5.3], [4.11, 3.32, 6.0], [1.82, 10.57, 10.46], [2.15, 0.48, 2.88]], "O": [[0.35, 1.55, 3.39], [4.84, 5.25, 2.28], [8.25, 6.41, 8.82], [6.61, 0.6, 2.54], [5.83, 0.98, 0.16], [4.5, 6.75, 5.11], [6.52, 0.31, 5.47], [9.66, 4.37, 8.2], [0.71, 6.75, 8.92], [0.45, 2.34, 6.47], [1.44, 1.44, 1.15], [3.38, 10.62, 1.16], [0.68, 6.79, 4.61], [5.38, 3.75, 4.57], [6.24, 0.58, 8.03], [4.44, 8.03, 1.44], [1.35, 9.29, 1.81], [8.77, 0.75, 9.71], [0.68, 4.37, 10.08], [8.88, 7.28, 0.47], [2.48, 8.71, 9.94], [0.68, 6.8, 1.08], [3.81, 9.85, 3.61], [8.22, 3.51, 5.97], [4.92, 8.89, 6.33], [1.81, 4.11, 2.03], [2.68, 6.68, 3.03], [3.44, 1.87, 3.48], [5.74, 8.32, 8.47], [3.4, 1.38, 6.49], [8.65, 1.49, 4.31], [8.94, 5.9, 5.61], [9.01, 0.5, 6.87], [9.84, 4.78, 1.73], [1.21, 5.36, 6.73], [2.38, 8.41, 6.07], [9.71, 9.65, 4.41], [6.89, 6.39, 3.63], [1.25, 10.41, 8.11], [2.77, 4.38, 4.63], [8.83, 10.0, 2.03], [10.58, 9.48, 10.27], [5.83, 3.61, 9.75], [6.19, 8.83, 3.22], [1.63, 0.0, 4.9], [0.62, 1.8, 9.5], [10.37, 8.53, 7.06], [6.49, 5.61, 6.76], [7.84, 4.11, 3.17], [8.1, 9.01, 8.61], [9.46, 7.18, 3.0], [3.92, 3.28, 0.8], [3.13, 7.05, 8.04], [6.72, 9.31, 0.47], [8.37, 4.43, 10.37], [5.66, 2.93, 7.2], [7.88, 2.64, 8.44], [3.13, 5.83, 10.49], [2.7, 3.34, 8.71], [8.97, 2.19, 1.09], [7.73, 8.58, 5.55], [10.53, 4.17, 4.16], [3.23, 1.01, 9.38], [6.56, 6.29, 0.83], [3.75, 5.03, 6.99], [5.66, 6.0, 9.15]], "Zr": [[1.57, 8.35, 7.98], [6.99, 7.66, 9.92], [6.71, 9.5, 7.08]]}}, "density": {"method": "The volume that VASP's r²SCAN+rVV10 gave after the learned potential's quench.", "known_error": "It was 4% from the measured density (root mean square) in 45 oxide glasses and dense films.", "g_per_cm3": 9.15}, "thermal_conductivity": {"method": "Calculated by the harmonic theory of Allen and Feldman, in r²SCAN+rVV10 without spin, by our plane-wave PAW DFT code. That relaxed the cell's atoms again at its volume, to 0.003 eV/Å, and found its force constants by perturbation theory, at 500 eV and Γ. They were interpolated to 4×4×4 wavevectors, with the long-ranged forces of the Born charges. A mode's diffusivity sums its couplings to the others by the heat flux, and we gave that sum's delta function a Gaussian's standard deviation of 1.1 meV, which is four spacings of the lower half of the modes. The modes have Bose–Einstein statistics, and the structure is frozen at every temperature. Anharmonicity, the long free paths of sound waves, any electrons' heat and a film's interfaces are left out.", "known_error": "It usually reads low, and it failed its check on films. For about 55 bulk oxide glasses at room temperature, it gave a median 0.8 of the measured value, and 0.65 to 1.1 for eight in ten. About a quarter of those were measured as diffusivities, which we multiplied by our own heat capacities. For 19 oxide and nitride films the median was 0.8 too, but that range was 0.5 to 1.6, and it predicted the changes between one laboratory's films no better than assuming none. In–Zn and In–Ga–Zn oxides read 0.45 to 0.75, and no oxide of Hf or Zr could be checked. Other temperatures are nearly unchecked, and the cold values can be much lower still, as Si₃N₄'s was at 100 K.", "at_300_k_w_per_m_k": 0.897, "along_x_y_and_z_at_300_k_w_per_m_k": [0.911, 0.903, 0.876], "by_temperature_w_per_m_k": {"100 K": 0.435, "150 K": 0.605, "200 K": 0.734, "250 K": 0.829, "300 K": 0.897, "400 K": 0.982, "500 K": 1.03, "600 K": 1.06}}, "dielectric_response": {"method": "Perturbation theory in r²SCAN+rVV10 by our DFT code, on a shifted 2×2×2 mesh, with the ions' part from the harmonic modes at Γ. One soft mode can dominate that part in a cell.", "known_error": "These weren't themselves checked against measurements. In 356 oxide cells both constants were a median 2% above those of a method in VASP, whose static constant erred by about 25% against measured oxides. That one was 1.6 to 1.8 times too high for five of nine films with much La or Zr, and only 0.4 to 0.6 of the four highest measured constants, those of Nb₂O₅, SrTa₂O₆, LaLuO₃ and a bismuth borate.", "electronic_dielectric_constant": 4.48, "static_dielectric_constant": 24.4, "mean_born_charges_e": {"Hf": 5.08, "O": -2.55, "Zr": 5.17}}, "notes_on_the_results": {"remarks": ["1 of the 6 melts showed Bragg peaks at first, and ended amorphous only when cooled again, faster."]}, "run_times": ["r²SCAN+rVV10 relaxation, perturbation theory with a field and Allen–Feldman sums in our DFT code (99 atoms): 920 s on 16 vCPUs (AMD EPYC)."]}